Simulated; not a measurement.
{"formula": "Na2Ga2GeO6", "space_group": "C2/m", "property": "point defect", "of": {"defect": "Ge on Ga's site"}, "method": {"name": "HSE06 supercell at one k-point, with the atoms held where r²SCAN left them after a search in PBEsol, and corrected for its size", "program": "VASP 6.6.1, with our DFT code for the band gap and the permittivities, and pydefect 0.10.1 for the correction"}, "notes": ["Charges from +1 to −1 were calculated, in a supercell of 88 atoms whose images lie 10.1 Å apart. There, at one mean-value k-point, away from Γ, VASP relaxed eleven defect structures with PBEsol, and then, with r²SCAN, the best at each charge that the defect held. A relaxation stops, often at its first step in the second functional, once it is predicted to gain under 4 meV more in the first or 8 meV in the second, and that gain is counted. One that runs out of steps may have up to 50 meV left. The size correction (after Kumagai and Oba) uses a static permittivity of 5.2 to 11.1 by axis.", "Only the nearest neighbours are listed, so longer bonds may be left out.", "The remaining notes are on the crystal's structure and ground state.", "The gap in r²SCAN is typically 20 to 30% too narrow, by our tests."], "caution": "Some of these results are doubtful; see the notes after them.", "values": {"host_band_gap_eV": 5.15, "stable_charges": null, "transition_levels": [{"charges": "+1/-1", "above_valence_band_eV": null, "below_conduction_band_eV": null}]}, "structure": {"cell": {"a": 5.074, "b": 8.725, "c": 5.719, "beta": 107.57}, "sites": [["Na", "4g", 0, 0.1696, 0], ["Ga", "4h", 0, 0.3344, 0.5], ["Ge", "2c", 0, 0, 0.5], ["O", "4i", 0.254, 0, 0.3145], ["O", "8j", 0.222, 0.1626, 0.6887]], "relaxed_in": "r²SCAN", "starting_structure": "a calculated one from the Alexandria database"}, "ground_state": {"method": "r²SCAN", "program": "our DFT code", "energy_above_hull_meV_per_atom": 12, "magnetic_order": "none"}, "notes_on_the_results": {"notes": ["VASP then ran HSE06 on three of the defect's structures and on the perfect cell, with the atoms held. Those are the states that were stable in r²SCAN or might become so, and the hybrid hasn't tested any other charge. The valence-band top is the perfect cell's highest level, moved by r²SCAN's step from its k-point to the true top, and the gap of 5.2 eV is HSE06's by our DFT code.", "As the Fermi level rises through the gap, the defect's charge seems to go from +1 to −1. (+1/−1) isn't settled: at a charge of 0, the study in r²SCAN, with self-interaction taken out, traps its electron, and the hybrid binds it less than that study does, and by under 0.6 eV if at all, on a structure from that study. Whatever that state's energy, the charges +1 and −1 cross 5.05 eV above the valence-band top and 0.10 eV below the conduction-band bottom, so the donor level is at least that deep. The charge of −1 may not be stable at all, since the state at a charge of 0 may lie lower.", "Counting from the valence-band top, the study from r²SCAN's energies, in the same gap, has (+1/0) at 4.54 eV. That study's energy at a charge of 0 isn't plain r²SCAN's, whose self-interaction tends to spread a carrier. The trapped electron's energy is taken from its orbital, as calculated in the same structure without that carrier. Not all of that study's levels are settled.", "At a charge of +1, it has 6 O at 1.91 to 1.94 Å, where Ga had 6 O at 1.99 to 2.02 Å. At a charge of −1, it has 6 O at 2.17 to 2.23 Å, where Ga had 6 O at 1.99 to 2.02 Å.", "With self-interaction taken out, the study in r²SCAN traps an electron 0.61 eV from the conduction-band bottom, at a charge of 0. Methods can differ by half an eV or more on such a carrier, even on one structure.", "These further numbers aren't settled. A state at a charge of 0 isn't counted, since a carrier is bound less than in r²SCAN with its self-interaction taken out. If it is counted, then by HSE06's own states, at +1, 0 and −1, (+1/0) lies 0.20 eV inside the conduction band.", "No starting structure put a second electron into the first one's distortion, so a state with two may lie lower than any here, which would deepen its level or add one.", "HSE06 often makes so wide a gap too narrow, by a few tenths of an eV or, in the widest, by over 2 eV, so levels may lie further from one edge or both than is given, and one just inside the true gap may be missed."], "on_the_method": {"known_error": "This sort of defect wasn't checked systematically, but donors' levels deeper than 0.1 eV were 0.3 eV from measured ones on average, and anion vacancies' 0.5 eV."}}, "run_times": {"this_property": ["Our DFT code, r²SCAN single point (11 atoms, 84 k-points): 10 s on 4 vCPUs (Intel Xeon).", "Our DFT code, HSE06 single point with band energies (11 atoms, 45 k-points, bands at 3 k-points): 18 s on 16 vCPUs (AMD EPYC).", "Our DFT code, r²SCAN single point with band energies (11 atoms, 180 k-points, bands at 4 k-points): 20 s on 4 vCPUs (Intel Xeon).", "Our DFT code, r²SCAN DFPT Γ-point phonons, permittivity and Born charges with their ground state (11 atoms, 84 k-points, further k-points of its own for the field's response): 32 s on 16 vCPUs (Intel Xeon).", "pydefect, finite-size charge corrections, 17 runs: 2 to 4 s each on 4 vCPUs, summing to 49 s.", "Its runs, timed or not, include those on the perfect crystal, and the semilocal search for the defect's structures."]}}